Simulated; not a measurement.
{"formula": "Li2MoO3(TeO3)", "space_group": "P2_1/c", "property": "lattice thermal conductivity", "of": {"temperature_K": 600}, "method": {"name": "the phonons' Boltzmann equation with three-phonon, four-phonon and isotope scattering, and wave-like tunnelling between branches, on forces from r²SCAN", "program": "The DFT code, phono3py 4.13 and FourPhonon 1.3, with our own scripts for the force constants", "known_error": "In our tests near 300 K, some in PBEsol, crystals that were too anharmonic for this method or had imaginary modes came out at 0.3 to 4 times the measured value."}, "notes": ["Wavevectors q are in the reciprocal axes of the conventional cell.", "The values leave out spin–orbit coupling.", "The remaining notes are on the crystal's structure and ground state.", "In a wide-gap oxide of Ti, V, Nb, Ta, Mo or W, the gap in r²SCAN is typically 0 to 15% below the measured edge of absorption, by our tests."], "caution": "Some of these results are doubtful; see the notes after them.", "values": {"conductivity_W_per_m_K": null}, "structure": {"cell": {"a": 5.378, "b": 13.071, "c": 8.437, "beta": 124.49}, "sites": [["Li", "4e", 0.0335, 0.0685, 0.2348], ["Li", "4e", 0.2606, 0.1458, 0.0169], ["Mo", "4e", 0.4736, 0.0892, 0.7545], ["Te", "4e", 0.1845, 0.7081, 0.9351], ["O", "4e", 0.1661, 0.055, 0.7675], ["O", "4e", 0.1943, 0.691, 0.71], ["O", "4e", 0.2179, 0.2495, 0.6908], ["O", "4e", 0.3025, 0.0209, 0.1627], ["O", "4e", 0.3107, 0.091, 0.5078], ["O", "4e", 0.3329, 0.6553, 0.4652]], "relaxed_in": "r²SCAN", "starting_structure": "a measured one from the Crystallography Open Database"}, "ground_state": {"method": "r²SCAN", "program": "dft", "energy_above_hull_meV_per_atom": 10, "magnetic_order": "none"}, "notes_on_the_results": {"notes": ["The conductivity isn't settled, since at 600 K the calculated widths of its phonons are on average 10.4% of their frequencies, and we trust this perturbation theory only up to 8%. Without four-phonon scattering, whose calculated rates are unsure once they are so high, the mean width would be 6.7%. The fitted force constants give no imaginary phonon.", "The solution itself came to 1.43 W/(m K), as a mean over directions. That and the figures below may be far off, and count as no values. In our tests, crystals that were too anharmonic mostly came out at 0.4 to 0.9 times their measured conductivities, but CuI at 4 times. The force constants were fitted to the forces in 70 randomly displaced supercells, with Born charges found by perturbation theory with r²SCAN.", "By direction, the solution came to 1.70 W/(m K) along a, 1.30 along b and 1.40 along c, and its principal values are 1.29, 1.30 and 1.71. The lowest lies 4° from the normal to a and b.", "The heat capacity is 3.10 MJ/(m³ K). In displacements as large as classical thermal motion's, the cubic forces are 21% of the harmonic ones. The strongest bonds set that figure, which says little of a loosely held atom. Over all the modes, most of which carry little heat, the phonons' widths are on average 10.4% of their frequencies, and would be 6.7% without four-phonon scattering. Four-phonon collisions make 16% of the scattering of those that carry the heat.", "Half of the heat is carried by phonons below 48 cm⁻¹, and nine tenths below 183, in a spectrum that reaches 945 and whose widest gap runs from 741 to 802. Half is carried by free paths of over 8.3 nm, in modes that hold 0.54% of the heat capacity. Half is carried by phonons that are faster than 2.5 km/s, and half by those that live longer than 2.9 ps. These medians follow whichever modes still carry the heat, so more scattering can raise them.", "By frequency, in steps of 50 cm⁻¹ from zero, the shares of the heat are 56, 28, 5, 3, 1, 1, 1, 1, 1 and 1%, with 5% above 500. By branch, counted from the lowest at each wavevector, the first 6 carry 23, 25, 17, 4, 7 and 2%, and the other 114 together 21%.", "These are the 8 modes with the largest shares of the heat on this mesh of 105 wavevectors, each with its number of equivalent wavevectors, its frequency, speed and lifetime, and their joint share: branch 2 at q = (0, 1/3, 0), ×2, 25 cm⁻¹, 2.8 km/s, 15 ps, 4.7%; branch 3 at q = (1/7, 0, −1/5), ×2, 49 cm⁻¹, 4.6 km/s, 4.1 ps, 3.4%; branch 2 at q = (0, 0, 1/5), ×2, 27 cm⁻¹, 2.8 km/s, 11 ps, 3.3%; branch 3 at q = (0, 1/3, 0), ×2, 32 cm⁻¹, 3.4 km/s, 7.0 ps, 3.1%; branch 1 at q = (0, 1/3, 0), ×2, 23 cm⁻¹, 2.6 km/s, 11 ps, 3.0%; branch 2 at q = (1/7, 1/3, −1/5), ×4, 36 cm⁻¹, 2.8 km/s, 5.9 ps, 3.0%; branch 1 at q = (1/7, 1/3, −1/5), ×4, 30 cm⁻¹, 2.6 km/s, 5.8 ps, 2.8%; branch 2 at q = (1/7, 1/3, 0), ×4, 40 cm⁻¹, 2.6 km/s, 5.0 ps, 2.4%. The modes nearest Γ also stand for the longer waves that the mesh misses, so their shares, and those of the lowest frequencies, depend on the mesh. The four-phonon rates are sampled at random, so the lifetime and share of a mode that is scattered mostly that way can be far off.", "It would be 11% higher without four-phonon scattering, the same with one isotope of each element, and the same by relaxation times, which treat every collision as resisting the flow. Tunnelling between modes gives 47% of it, or 0.67 W/(m K), which is left out of the shares of the heat above. Our own correction for the longest sound waves, which phono3py's mesh samples poorly, gives 11% of the conductivity. In grains of 100 nm, whose walls scatter every phonon, it is 1.34 W/(m K), or 94% as much. That includes 0.67 W/(m K) of tunnelling, which was calculated again with the walls' scattering added to the modes' widths. Of the heat in those grains, tunnelling aside, half is carried below 50 cm⁻¹ and nine tenths below 215, and the lowest three branches carry 61%. With tunnelling, the conductivity within such a grain is 1.61 W/(m K) along a, 1.19 along b and 1.31 along c. Tunnelling isn't calculated again for the mean values without four-phonon scattering and with one isotope of each element, but is held at 0.67 W/(m K).", "By the fitted force constants, the lowest optical mode at Γ is 56 cm⁻¹, moving the atoms mostly along a, with 48% of its kinetic energy on Te, 27% on O and 24% on Mo; and the lowest mode of the waves that double the cell, at q = (0, 1/2, 0), is 34 cm⁻¹, moving the atoms mostly along a, with 39% of its kinetic energy on Te, 29% on O and 28% on Mo. Under 40 cm⁻¹ the fit can be off by tens of cm⁻¹, and can hide a weak instability. A mode can be low because its atoms are heavy, so these shares needn't show which atom is held most loosely.", "At 600 K its phonons are strongly damped. Heat then also shifts their frequencies, which is left out, and can change the value by a third or more.", "A separate calculation of its harmonic spectrum, by frozen waves, found no imaginary mode at its own wavevectors."]}, "run_times": {"this_property": ["Drawing of randomly displaced supercells: 5 s on 4 vCPUs (AMD EPYC).", "r²SCAN single point, 74 runs: from 5 s (120 atoms, 2 k-points) to 68 s (200 atoms, 3 k-points) on 16 vCPUs, summing to 25 min.", "r²SCAN DFPT permittivity and Born charges with their ground state (40 atoms, 20 k-points, further k-points of its own for the field's response): 23 s on 16 vCPUs (AMD EPYC).", "phono3py and FourPhonon, phonon Boltzmann transport with three-phonon scattering and randomly sampled four-phonon processes, after a fit of force constants to given forces (40 atoms, 105 three-phonon q-points): 15 min on 16 vCPUs (Intel Xeon).", "Together these used 11 vCPU-hours."]}}